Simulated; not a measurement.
{"material": "amorphous C₈₀H₂₀ at 2.340 g/cm³", "nominal_atomic_percent": {"C": 80.0, "H": 20.0}, "how_its_cells_were_made": "Learned potentials (NEPs) cooled 6 melts of about 116 atoms (starting temperature 4000 K) at 35 to 560 K/ps, at the stated density. Of several coolings of each, the amorphous one of lowest energy was annealed by the learned potential PET-MAD. The amorphous ones were 5 from NEP89. VASP, in r²SCAN+rVV10 without spin, then relaxed each glass's atoms at 0 K. Springs hindered gas molecules from forming while it was hot. The density is an input. So fast a quench leaves far more dangling bonds than a real film has, and the composition may really crystallise or unmix.", "remarks": ["Some of these results are doubtful; see the notes after them."], "cells": 5, "density": {"method": "It's an input.", "g_per_cm3": 2.34}, "pressure": {"method": "The static pressure at that density, in r²SCAN+rVV10 by our DFT code.", "known_error": "It was within 1.5 GPa of VASP's in 19 films. It depends on the quench, and isn't a prediction of a deposited film's stress.", "gpa": 5.0}, "thermal_conductivity": {"method": "Calculated by the harmonic theory of Allen and Feldman, in r²SCAN+rVV10 without spin, by our plane-wave PAW DFT code. That relaxed each cell's atoms again at its volume, to 0.003 eV/Å, and found its force constants by perturbation theory, at 500 eV and the k-point (¼, ¼, ¼). They were interpolated to 4×4×4 wavevectors. The long-ranged forces of the Born charges are left out in every cell, where the filled and empty levels at that k-point, which may be a defect's, lie within 0.5 eV, and the levels there are smeared by 0.05 eV. A mode's diffusivity sums its couplings to the others by the heat flux, and we gave that sum's delta function a Gaussian's standard deviation of 2.7 to 2.8 meV, which is four spacings of the lower half of the modes. The modes have Bose–Einstein statistics, and the structure is frozen at every temperature. Anharmonicity, the long free paths of sound waves, any electrons' heat and a film's interfaces are left out.", "known_error": "It failed its check, and can read far too low. For 17 films of silicon nitride, silicon and carbon at room temperature, it gave a median 0.7 of the measured value, and 0.4 to 1.0 for eight in ten. It told them apart no better than one constant does. Hydrogenated silicon came out at a third of the measured value, and a bulk diamond-like carbon at under a tenth. Three carbon films read 0.8 to 1.5 at room temperature, and 0.4 to 0.9 at 100 K.", "numerical_tests": "In tests on ten networks' cells, more k-points moved the value at 300 K by 1% or less, and the Born charges' forces by up to 3%. Twice the atoms raised silicon's by 11%. VASP's force constants, with our own sum, agreed within about 1% in one cell.", "cautions": ["Some of these results are doubtful; see the notes after them."], "at_300_k_w_per_m_k": 1.6, "its_standard_error_over_the_cells": 0.08, "by_cell_at_300_k_w_per_m_k": {"1": 1.47, "2": 1.45, "3": 1.88, "4": 1.59, "5": 1.6}, "thermal_diffusivity_at_300_k_mm2_per_s": 0.847, "by_temperature_w_per_m_k": {"100 K": 0.412, "150 K": 0.742, "200 K": 1.07, "250 K": 1.35, "300 K": 1.6, "400 K": 1.97, "500 K": 2.22, "600 K": 2.38}, "notes_on_the_results": {"cautions": ["In every cell, halving or doubling the Gaussian changes the value at 100 K by 19 to 26%."]}}, "minimum_thermal_conductivity": {"method": "Cahill and Pohl's formula, for comparison, with the speeds of sound from Voigt's averages of VASP's r²SCAN+rVV10 elastic constants. For those a learned potential proposed how the ions follow a strain.", "known_error": "For 17 films, the value at 300 K was a median 0.75 of the measured one, and 0.55 to 1.5 for eight in ten. It told them apart no better than one constant does.", "longitudinal_and_transverse_speeds_km_per_s": [12.3, 7.14], "at_300_k_w_per_m_k": 1.9, "at_high_temperature_w_per_m_k": 4.1}, "thermodynamics": {"method": "Our harmonic sums over the same r²SCAN+rVV10 modes of our DFT code, at constant volume.", "known_error": "They weren't checked against measurements. They leave out anharmonicity, expansion, the glass transition and the configurational entropy.", "heat_capacity_j_per_g_k": {"100 K": 0.125, "150 K": 0.273, "200 K": 0.446, "250 K": 0.627, "300 K": 0.807, "400 K": 1.13, "500 K": 1.4, "600 K": 1.6}, "vibrational_entropy_at_300_k_j_per_k_and_mole_of_atoms": 4.72, "zero_point_energy_mev_per_atom": 196.0}, "vibrations": {"method": "Our sums over the same harmonic r²SCAN+rVV10 modes and Allen–Feldman diffusivities of our DFT code, with the cells pooled. A participation ratio is 1 where all atoms share a mode's energy equally.", "known_error": "They weren't checked against measurements. In four cells of various glasses, VASP's wavenumbers agreed within about 5 cm⁻¹ (root mean square). So small a cell describes the lowest band poorly, and overstates a localised mode's participation ratio.", "columns": ["per cent of the modes", "their mean diffusivity in mm²/s", "per cent of the conductivity at 300 K", "their mean participation ratio at Γ"], "by_wavenumber_per_cm": {"0 to 200": [2.6, 1.914, 17.9, 0.36], "200 to 400": [9.6, 1.041, 31.2, 0.4], "400 to 600": [12.8, 0.853, 25.8, 0.45], "600 to 800": [15.1, 0.676, 16.2, 0.45], "800 to 1000": [12.8, 0.493, 6.2, 0.34], "1000 to 1200": [12.8, 0.291, 2.1, 0.3], "1200 to 1400": [15.0, 0.133, 0.6, 0.22], "1400 to 1600": [9.7, 0.06, 0.1, 0.11], "1600 to 1800": [2.9, 0.027, 0.0, 0.06], "2000 to 2200": [0.1, 0.0, 0.0, 0.02], "2400 to 2600": [0.1, 0.0, 0.0, 0.01], "2800 to 3000": [0.5, 0.0, 0.0, 0.01], "3000 to 3200": [4.0, 0.002, 0.0, 0.01], "3200 to 3400": [2.2, 0.001, 0.0, 0.01]}}, "notes_on_the_results": {"remarks": ["1 of the 6 melts ended with crystallites or stacked layers, and is left out."]}, "run_times": ["r²SCAN+rVV10 relaxation, perturbation theory and Allen–Feldman sums in our DFT code, 5 runs (113 to 119 atoms): 355 to 405 s each on 16 vCPUs (AMD EPYC)."]}